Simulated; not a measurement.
{"property": "migration barrier of a dopant or an impurity", "host": "BeO", "host_structure": "wurtzite", "guest": "Li", "defect": "interstitial Li", "charge": 1, "unpaired_electrons": 0, "choice_of_charge": "Only this charge was tried. It needn't be the stable one at a given Fermi level.", "definition": "The highest point of the lowest path that was found on which the guest can travel without end in at least one direction, counted from the defect's lowest form (a form is a relaxed local minimum), at a fixed charge and spin. As for diffusion in equilibrium, the path needn't pass through that form, though a guest that starts there has to get out of it first. The guest may take a host atom's site while that atom stays beside it (within 3.3 Å for the lowest form, unless the path has a lower one, and about 4.6 Å on the way, or 0.3 Å more in the larger cell). It leaves out the energy to form the defect, and any trapping at others.", "method": "Plane-wave PAW DFT in our DFT code, on the host's r²SCAN lattice, with the supercell fixed and all atoms free. Forms were relaxed from many starts and joined by climbing-image elastic bands, in r²SCAN at 420 eV, in 144 sites with one mean-value k-point. The search then went on from its low forms and hops in 432 sites with the Γ point. In all it took 45 relaxations and 25 bands in r²SCAN. r²SCAN's barrier is from single points on the deciding structures, at 520 eV with one mean-value k-point. HSE06's adds to each of those the change from r²SCAN to HSE06 in the 144-site cell, where both relaxed the forms and the bands. HSE06 had no search of its own. The barrier has no spin polarisation. Single points at 420 eV, with the searches' k-points, then tested the lowest form and the highest saddle against r²SCAN's triplet and, if that lay under 2.5 eV above, against a start with opposite spins. Warnings about magnetism can come from those. A charged cell has a uniform background, and no correction, which would nearly cancel in a barrier. There is no zero-point, thermal, spin–orbit or added dispersion term.", "known_errors": "Against measured barriers of interstitials, r²SCAN missed 13 in covalent semiconductors, mostly silicon, by 0.11 eV on average (at worst 0.75 too low); 5 of H, Li and He in TiO₂, SnO₂ and In₂O₃ by 0.42 eV on average (at worst 1.15 too low); and 10 loosely measured ones, most in nitrides, by 0.43 eV on average (at worst 1.15 too low). HSE06 did about as well. None was of a halogen or in HfO₂, ZrO₂ or Al₂O₃, and a measured barrier can include trapping or be along a harder direction. The search can miss a lower form or path. A second one, with other random starts and twice the effort, moved 3 of 97 barriers by over 0.1 eV. VASP, on the same structures, came within 0.02 eV of 18 r²SCAN barriers of closed-shell defects in hosts with a gap, on average, and 0.11 at worst.", "migration_barrier_eV": {"r2SCAN": 1.39, "HSE06": 1.32}, "r2SCAN_barrier_is_for_travel": "within the (0 0 1) plane", "directions": {"about": "These are r²SCAN's as relaxed, and those by extent count from form A. Directions and planes are in the conventional cell, and stand for their equivalents, which together may span more dimensions than one path does. All but the lowest had a lighter search, and so are upper bounds.", "r2SCAN_barriers_by_extent_of_travel_eV": {"within the (0 0 1) plane": 1.39, "in all three dimensions": 1.57}}, "path": {"about": "Structures and energies here are r²SCAN's as relaxed, before the final single points, and energies count from form A. A letter stands for all of a form's copies by symmetry, and a hop may be taken either way. Up to five of the lowest forms are listed, with those on the path. Other atoms than those named may lie well off their sites.", "forms": {"A": {"r2SCAN_energy_eV": 0.0, "is": "Li between the sites. Nearest to the guest are 3 O at 1.77 Å, 3 Be at 1.91 Å, 3 O at 2.02 Å and at least 3 Be at 2.18 Å."}, "B": {"r2SCAN_energy_eV": 1.52, "is": "Li between the sites. Nearest to the guest are 4 O at 1.64 to 1.79 Å and 2 Be at 1.84 to 2.00 Å."}, "C": {"r2SCAN_energy_eV": 1.77, "is": "Li 0.3 Å from a site of Be, with a displaced Be atom 2.0 Å from it. Nearest to the guest are 2 O at 1.70 to 1.72 Å, 2 O at 1.93 Å and 1 Be at 2.02 Å."}, "D": {"r2SCAN_energy_eV": 1.77, "is": "Li between the sites. Nearest to the guest are 4 O at 1.57 to 1.72 Å, 1 Be at 1.64 Å and 3 Be at 1.97 to 1.98 Å."}}, "hops": [{"hop": 1, "between": ["A", "A"], "largest_moves": "Li by 2.7 Å", "r2SCAN_energies_along_it_eV": [0.0, 0.25, 0.39, 1.12, 1.39, 1.15, 0.39, 0.25, 0.0], "is_the_highest": true}], "a_sequence_of_hops_that_repeats": [1], "at_the_highest_saddle": "Nearest to the guest are 1 O at 1.58 Å, 1 Be at 1.70 Å and 3 O at 1.91 to 1.93 Å."}, "r2SCAN_as_relaxed_by_sites_in_the_supercell_eV": {"144": 1.41, "432": 1.39, "144, for the larger cell's form and saddle": 1.41}, "structures": {"about": "The cells are the host's r²SCAN ones. The atoms are those within 4.5 Å of the guest, in Å from it, as r²SCAN relaxed them. The saddle needn't lie beside the lowest form.", "space_group": "P6_3mc (186)", "conventional_cell_ang": [[2.69, 0.0, 0.0], [-1.345, 2.33, 0.0], [0.0, 0.0, 4.37]], "supercell_ang": [[0.0, 13.979, 0.0], [-12.106, 6.99, 0.0], [0.0, 0.0, 17.479]], "lowest_form": ["Li 0.00 0.00 0.00", "O 0.00 1.56 0.85", "O -1.35 -0.78 0.85", "O 1.35 -0.78 0.85", "Be 0.00 1.70 -0.88", "Be -1.47 -0.85 -0.88", "Be 1.47 -0.85 -0.88", "O 1.33 0.77 -1.31", "O -1.33 0.77 -1.31", "O 0.00 -1.53 -1.31", "Be -1.41 0.81 1.45", "Be 1.41 0.81 1.45", "Be 0.00 -1.62 1.45", "Be -2.70 1.56 -0.79", "Be 2.70 1.56 -0.79", "Be 0.00 -3.12 -0.79", "O -2.70 1.56 0.86", "O 2.70 1.56 0.86", "O 0.00 -3.12 0.86", "Be -1.35 0.78 -3.00", "Be 1.35 0.78 -3.00", "Be 0.00 -1.56 -3.00", "O -1.35 0.78 3.05", "O 0.00 -1.56 3.05", "O 1.35 0.78 3.05", "Be 0.00 3.13 1.40", "Be -2.71 -1.56 1.40", "Be 2.71 -1.56 1.40", "O 0.00 3.17 -1.35", "O -2.74 -1.58 -1.35", "O 2.74 -1.58 -1.35", "O 0.00 1.56 -3.50", "O -1.35 -0.78 -3.50", "O 1.35 -0.78 -3.50", "Be -1.35 -0.78 3.59", "Be 0.00 1.56 3.59", "Be 1.35 -0.78 3.59", "O -1.35 3.89 0.85", "O -4.04 -0.78 0.85", "O 1.35 3.89 0.85", "O -2.69 -3.11 0.85", "O 4.04 -0.78 0.85", "O 2.69 -3.11 0.85", "Be -1.36 3.92 -0.79", "Be 1.36 3.92 -0.79", "Be -4.07 -0.78 -0.79", "Be -2.71 -3.14 -0.79", "Be 4.07 -0.78 -0.79", "Be 2.71 -3.14 -0.79", "O -2.68 3.11 -1.33", "O -4.03 0.77 -1.33", "O 2.68 3.11 -1.33", "O 4.03 0.77 -1.33", "O -1.35 -3.88 -1.33", "O 1.35 -3.88 -1.33", "O 0.00 3.10 3.04", "O -2.69 -1.55 3.04", "O 2.69 -1.55 3.04", "Be 0.00 3.14 -3.01", "Be -2.72 -1.57 -3.01", "Be 2.72 -1.57 -3.01", "Be -4.05 0.78 1.40", "Be -2.70 3.12 1.40", "Be 2.70 3.12 1.40", "Be -1.35 -3.90 1.40", "Be 4.05 0.78 1.40", "Be 1.35 -3.90 1.40"], "highest_saddle": ["Li 0.00 0.00 0.00", "O -0.02 0.01 1.58", "Be -0.02 0.01 -1.70", "O 1.31 -0.76 -1.16", "O -1.34 -0.76 -1.16", "O -0.01 1.54 -1.16", "Be 1.35 -0.78 1.80", "Be -1.38 -0.78 1.80", "Be -0.02 1.58 1.80", "Be 1.33 -2.33 -0.53", "Be 2.69 0.02 -0.53", "Be -1.36 -2.33 -0.53", "Be 1.34 2.34 -0.53", "Be -2.71 0.02 -0.53", "Be -1.37 2.34 -0.53", "O 1.33 -2.30 1.12", "O 2.65 0.00 1.12", "O -1.35 -2.30 1.12", "O 1.31 2.32 1.12", "O -2.68 0.00 1.12", "O -1.34 2.32 1.12", "O -0.01 0.01 -3.24", "O -0.01 -3.09 -1.07", "O 2.67 1.56 -1.07", "O -2.70 1.56 -1.07", "Be 1.48 -0.86 -2.83", "Be -1.51 -0.86 -2.83", "Be -0.01 1.74 -2.83", "Be -0.01 -3.09 1.67", "Be 2.67 1.56 1.67", "Be -2.70 1.56 1.67", "O 1.38 -0.79 3.41", "O -1.41 -0.79 3.41", "O -0.01 1.62 3.41", "Be -0.02 0.01 3.86", "Be -0.01 -3.12 -2.72", "Be 2.70 1.57 -2.72", "Be -2.73 1.57 -2.72", "O 2.67 -3.09 -1.06", "O 4.01 -0.77 -1.06", "O -2.70 -3.09 -1.06", "O 1.33 3.88 -1.06", "O -4.04 -0.77 -1.06", "O -1.36 3.88 -1.06", "O 1.34 -2.35 -3.28", "O 2.71 0.01 -3.28", "O -1.37 -2.35 -3.28", "O 1.35 2.37 -3.28", "O -2.74 0.01 -3.28", "O -1.38 2.37 -3.28", "Be 2.68 -3.10 1.67", "Be 4.02 -0.77 1.67", "Be -2.71 -3.10 1.67", "Be 1.33 3.89 1.67", "Be -4.05 -0.77 1.67", "Be -1.36 3.89 1.67"]}, "warnings_in_any_run_including_those_set_aside": {"cutoff_below_recommended": "The cutoff of 420 eV is below the recommended 500 eV.", "lost_moment": "An atom or the cell lost its initial magnetic moment."}, "run_times": ["a first look at one charge, with several r²SCAN relaxations side by side, in our DFT code (145 atoms): 110 s on 16 vCPUs (AMD EPYC).", "a stretch of the search, which is many r²SCAN relaxations and elastic bands, in our DFT code, 2 runs (145 to 433 atoms): 1,049 to 1,429 s each on 16 vCPUs (AMD EPYC).", "r²SCAN single point, in our DFT code, 2 runs (145 atoms): 16 to 17 s each on 16 vCPUs (AMD EPYC).", "r²SCAN single point, at the higher cutoff and on the finer mesh, in our DFT code, 3 runs (433 atoms): 67 to 72 s each on 16 vCPUs (AMD EPYC).", "relaxations in r²SCAN and then in HSE06, in our DFT code (145 atoms): 84 s on 16 vCPUs (AMD EPYC).", "elastic bands in r²SCAN and then in HSE06, with their ends' relaxations, in our DFT code, 2 runs (145 atoms): 251 to 349 s each on 16 vCPUs (AMD EPYC).", "HSE06 single point, in our DFT code (145 atoms): 43 s on 16 vCPUs (AMD EPYC).", "r²SCAN single points that test a closed shell against spin-polarised states, in our DFT code, 3 runs (145 to 433 atoms): 44 to 152 s each on 16 vCPUs (AMD EPYC)."]}